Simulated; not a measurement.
{"formula": "PtN2S2", "space_group": "C2/m", "property": "point defect", "of": {"defect": "O on N's site"}, "method": {"name": "r²SCAN+rVV10 supercell at one k-point, searched from several starting structures in PBEsol, corrected for its size, and set against HSE06's band edges", "program": "VASP 6.6.1, with our DFT code for the band edges and the permittivity, our DFT code for the search for higher spins, and pydefect 0.10.1 for the correction"}, "notes": ["Charges from +1 to −1 were calculated, in a supercell of 60 atoms whose images lie 10.6 Å apart. There, at one mean-value k-point, away from Γ, VASP relaxed ten defect structures with PBEsol, and then, with r²SCAN+rVV10, the best at each charge that the defect held. A relaxation stops, often at its first step in the second functional, once it is predicted to gain under 4 meV more in the first or 8 meV in the second, and that gain is counted. One that runs out of steps may have up to 50 meV left. The size correction (after Kumagai and Oba) uses a static permittivity of 2.9 to 9.4 by axis.", "Only the nearest neighbours are listed, so longer bonds may be left out. In such a compound of Pt, HSE06's gap may be too wide as well as too narrow, and the levels' depths err with it. The edges' error also passes into the formation energies of charged states, and of those with a shallow or localised carrier.", "The remaining notes are on the crystal's structure and ground state.", "The gap in r²SCAN+rVV10 is typically 20 to 30% too narrow, by our tests."], "caution": "Some of these results are doubtful; see the notes after them.", "structure": {"cell": {"a": 6.117, "b": 3.528, "c": 9.237, "beta": 95.18}, "sites": [["Pt", "2a", 0, 0, 0], ["N", "4i", 0.0416, 0, 0.45], ["S", "4i", 0.3149, 0, 0.8651]], "relaxed_in": "r²SCAN+rVV10", "starting_structure": "a calculated one from the Alexandria database"}, "values": {"host_band_gap_eV": 2.67, "stable_charges": null, "transition_levels": [{"charges": "+1/0", "above_valence_band_eV": null, "below_conduction_band_eV": null}], "formation_energy_with_fermi_level_at_valence_band_top_eV": {"+1": null, "0": 2.34}, "formation_energy_with_fermi_level_in_mid_gap_eV": 2.34, "growth_for_these_energies": {"chemical_potentials_from_elements_at_0_K_eV": {"O": -1.45, "N": 0.0}, "in_equilibrium_with": ["solid PtS₂ from the Materials Project", "solid SO₃ from the Materials Project", "solid PtS from the Materials Project"]}, "unpaired_electrons": {"+1": 0, "0": 1}}, "ground_state": {"method": "r²SCAN+rVV10", "program": "our DFT code", "energy_above_hull_meV_per_atom": 20, "magnetic_order": "none"}, "notes_on_the_results": {"notes": ["Aligned by the mean electrostatic potential, HSE06's valence-band top lies 0.37 eV below r²SCAN+rVV10's, and its conduction-band bottom 0.32 eV above r²SCAN+rVV10's, whose gap is 1.97 eV with the supercell's settings. These values leave out spin–orbit coupling, which narrows the ground state's gap by 0.05 eV. Unless it is said below, a deep level stays put while those edges move, so its depth changes by that edge's shift.", "It isn't known whether the defect can turn negative.", "At a charge of +1, it has 1 N at 1.13 Å, where N had 1 N at 1.09 Å, and lies 1.0 Å off the site, and one N atom has moved 1.1 Å away from the defect's site. At a charge of 0, with one unpaired electron and 97% of the atoms' spin on one N and one O, it has 1 N at 1.17 Å, where N had 1 N at 1.09 Å.", "By these energies the crystal can't form from N₂ at 1000 K and 1 bar (−1.03 eV for N), so, of the growths that its competing phases allow, the one that needs the least of that gas is taken, whether or not it is the best. These energies put the crystal 2 meV per atom above its competing phases of other formulas, which is within the functional's error, so it is taken as level with them, which narrows the chemical potentials' range or fixes them.", "Where a closed shell's last filled and first empty orbitals lay close in energy and were at least partly localised, our DFT code relaxed it in r²SCAN+rVV10 both without spin and as a triplet. For the charge of −1, where they lay 0.18 eV apart, the triplet was then relaxed in VASP too, and there it lies 0.73 eV lower than the closed shell once the spread carriers have moved with the band edges (0.41 eV lower before), and so takes its place. No state with opposed spins and no net moment was sought.", "The following capture's numbers are only for information, and aren't settled, since the energy of one of its two charges isn't. At a charge of +1 the defect can capture an electron from the conduction-band bottom, which frees 1.97 eV. The atoms then move, by 4.7 amu^½ Å in mass-weighted distance, and give 0.40 eV to phonons, so the emission peaks at 1.57 eV. By the forces that set off that motion, the phonons' mean energy is 89 meV. That makes the band 0.44 eV wide at half its height in the cold, and 0.46 eV at 300 K. The classical barrier to capture and the Huang–Rhys factor are too sensitive to the small forces that were left on the initial structure to be given. Any error in HSE06's gap passes into these energies. Stiff modes rule the phonons' mean energy, and far softer ones the atoms' motion, so a Huang–Rhys factor made from that energy couldn't be trusted. In our tests in GaN, this method's emission peaks were 0.15 to 0.9 eV too low.", "At a charge of +1 at least one starting structure didn't settle, or rearranged the whole cell, and is left out. At a charge of −1 the extra electrons spread widely from each of the search's usual starting structures that settled in PBEsol, whose conduction band lies too low. So three distorted starting structures were relaxed again at a k-point where that band lies 0.12 eV higher. None gave a settled structure with those electrons localised in the gap. The triplet at that charge comes from a separate test. A DX centre isn't ruled out.", "This method gives each carrier all of its band edge's move from r²SCAN to HSE06, or none of it, though a carrier may really take a part. Carriers that several atoms near the defect share are given none, which may leave the calculated state too low at a charge of +1. Carriers in a wide orbital are given all of it, which raises the calculated state by 0.3 eV at a charge of −1, and may be too much. So the energy at a charge of +1 or −1 turns on that, and isn't settled. That leaves the list of stable charges and the level (+1/0) unsettled.", "These numbers aren't settled, and are only for information. The charges that came out stable are +1 and 0. With the Fermi level at the valence-band top, the formation energy came out at 1.64 eV at a charge of +1 and 5.18 eV at −1. Counted from the valence-band top, the runs put the level (+1/0) at 0.70 eV."], "on_the_method": {"known_error": "Twenty donors' levels were 0.15 eV from measured ones on average, but the seven deeper than 0.1 eV were 0.4 off and the worst 1.4; formation energies were 0.5 eV off for Schottky and Frenkel pairs, nearly all in halides, and a like calculation of neutral oxygen vacancies was 0.8 eV off."}}, "run_times": {"this_property": ["Our DFT code, r²SCAN single point, 2 runs (5 atoms): 5 s (98 k-points) and 11 s (384 k-points) on 4 vCPUs (AMD EPYC).", "Our DFT code, r²SCAN single point with band energies, 3 runs (5 atoms, 98 k-points): from 5 s (bands at 15 k-points) to 8 s (bands at 165 k-points) on 4 vCPUs (AMD EPYC), summing to 19 s.", "Our DFT code, HSE06 single point with band energies (5 atoms, 98 k-points, bands at 10 k-points): 47 s on 16 vCPUs (AMD EPYC).", "Our DFT code, r²SCAN single point with band energies (5 atoms, 192 k-points, bands at 4 k-points): 6 s on 4 vCPUs (AMD EPYC).", "Our DFT code, r²SCAN DFPT Γ-point phonons, permittivity and Born charges with their ground state (5 atoms, 192 k-points, further k-points of its own for the field's response): 28 s on 16 vCPUs (AMD EPYC).", "pydefect, finite-size charge corrections, 12 runs: 2 to 4 s each on 4 vCPUs, summing to 31 s.", "Our DFT code, r²SCAN+rVV10 relaxation of a supercell's atoms, to compare its spins, 2 runs (60 atoms, 1 k-point): 2.6 min (6 steps) and 15 min (spin-polarised, 7 steps) on 4 vCPUs (Intel Xeon).", "Its runs, timed or not, include those on the perfect crystal, and any on an element, but not those behind its hull of competing phases."]}}